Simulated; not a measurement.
{"formula": "Sc8GeAs3Se4", "space_group": "R-3m", "property": "Bader charges", "method": {"name": "r²SCAN, with Bader's analysis of the density", "program": "our DFT code", "known_error": "In our tests on over 100 crystals, our DFT code's and VASP's mean charges of an element differed by 0.01 e in the median, and by about 0.3 e at most, in perchlorates, where our DFT code's match a calculation with all the electrons."}, "notes": ["A Bader charge is not an oxidation state: in a salt it's usually smaller, and in an alloy it also counts how the atoms share the space.", "Our own script averages the atoms' charges, and gives any maximum of the density on a bond between two like atoms of a non-metal or metalloid to those atoms.", "Electrons between the atoms, as in an electride, count as an atom's unless the density has a maximum there."], "values": {"mean_charges_e": {"Sc": 1.64, "Ge": -1.93, "As": -1.81, "Se": -1.45}, "mean_basin_volumes_Å3": {"Sc": 11.3, "Ge": 30.0, "As": 29.9, "Se": 29.8}}, "structure": {"cell": {"a": 7.736, "c": 19.063}, "sites": [["Sc", "6c", 0, 0, 0.2548], ["Sc", "18h", 0.1653, 0.8347, 0.0786], ["Ge", "3a", 0, 0, 0], ["As", "9e", 0.5, 0, 0], ["Se", "3b", 0, 0, 0.5], ["Se", "9d", 0.5, 0, 0.5]], "relaxed_in": "r²SCAN", "starting_structure": "a calculated one from the Alexandria database"}, "ground_state": {"method": "r²SCAN", "program": "our DFT code", "energy_above_hull_meV_per_atom": 1, "magnetic_order": "none"}, "run_times": {"this_property": ["Our DFT code, r²SCAN single point with Bader charges (16 atoms, 9×9×9 k-mesh): 29 s on 16 vCPUs (AMD EPYC)."]}}